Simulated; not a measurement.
{"formula": "Ir0.25Ni0.75Ge", "space_group": "Pnma", "property": "random alloy", "of": {"alloy": "Ir1-xNixGe", "x": 0.75}, "method": {"name": "r²SCAN on a special quasirandom cell of 64 atoms, at 0 K and without the entropy of mixing", "program": "The DFT code, and icet 4.0 for the arrangement", "known_error": "We have no test on such alloys, and in our tests on eight alloys of two metals, the mixing energy missed the measured or fitted one by 17 meV per atom on average, and by 48 in Cu–Au."}, "notes": ["Neither end member was found to have moments, and the cell was calculated without spin.", "The formation energy is relative to fcc Ir, ferromagnetic fcc Ni and diamond Ge."], "structure": {"cell": {"a": 5.395, "b": 3.458, "c": 5.971}, "sites": [[{"Ir": 0.25, "Ni": 0.75}, "4c", 0.0031, 0.25, 0.1947], ["Ge", "4c", 0.1899, 0.25, 0.5821]], "relaxed_in": "r²SCAN", "starting_structure": "one between the relaxed IrGe and NiGe, both begun in the structure of IrGe, which is a measured one from the Crystallography Open Database"}, "values": {"mixing_energy_meV_per_atom": -14.5, "interaction_parameter_eV_per_shared_site": -0.155, "formation_energy_eV_per_atom": -0.296, "density_g_per_cm3": 9.82, "volume_Å3_per_atom": 13.92, "volume_above_vegards_law_percent": 0.5}, "ground_state": {"method": "r²SCAN", "program": "dft", "energy_above_hull_meV_per_atom": 5}, "notes_on_the_results": {"notes": ["Among measured and predicted phases the hull is of NiGe (Pnma) and NiIrGe2 (Pmn2_1), and lies 20 meV per atom below the end members in this structure, from which the mixing energy is taken.", "The mixing energy takes the end members on the cell's own k-points, and would be −14.3 meV per atom with them on their usual meshes. In our tests on small cells of metals, the k-points left errors of up to 4 meV per atom in the mixing energy.", "The structure is the supercell's average, in IrGe's symmetry, and the atoms lie up to 0.12 Å from its sites. A learned potential took the relaxation's first steps, and DFT finished it.", "Another structure of this formula, one from OQMD in space group Pm, lies 3 meV per atom above the crystal, which counts as a tie, and has nearly the same volume."]}, "run_times": {"this_property": ["r²SCAN single point, 5 runs (8 atoms): from 8 s (240 k-points, spin-polarised, light settings) to 22 s (72 k-points, spin-polarised) on 4 vCPUs, summing to 77 s.", "r²SCAN relaxation (8 atoms, 320 k-points, 6 steps): 6 s on 16 vCPUs (AMD EPYC).", "r²SCAN relaxation (8 atoms, 672 k-points, 6 steps): 67 s on 4 vCPUs (Intel Xeon Platinum 8259CL).", "r²SCAN single point with band energies (8 atoms, 360 k-points, bands at 305 k-points): 22 s on 4 vCPUs (Intel Xeon Platinum 8488C).", "r²SCAN single point with density of states (8 atoms, 192 k-points, 1,536-point k-mesh for the density of states): 12 s on 4 vCPUs (Intel Xeon 6975P-C).", "r²SCAN+SOC single point with density of states (8 atoms, 192 k-points, 1,536-point k-mesh for the density of states): 97 s on 4 vCPUs (Intel Xeon Platinum 8488C).", "The learned potential PET-OMat, first guess at the structure, which DFT may not use (8 atoms): 10 s on 4 vCPUs (Intel Xeon).", "r²SCAN single point, 7 runs (8 atoms): from 8 s (320 k-points, light settings) to 47 s (960 k-points) on 4 vCPUs (AMD EPYC), summing to 2.5 min.", "r²SCAN single point (64 atoms, 120 k-points): 4.2 min on 16 vCPUs (AMD EPYC).", "r²SCAN relaxation, 3 runs: from 11 s (8 atoms, 840 k-points, 5 steps) to 5.3 min (64 atoms, 4×4×4 k-mesh, 7 steps) on 16 vCPUs (AMD EPYC), summing to 5.7 min.", "r²SCAN single point with band energies (8 atoms, 400 k-points, bands at 345 k-points): 9 s on 16 vCPUs (AMD EPYC).", "The learned potential PET-MAD, relaxations of the shaken end members, with the choice of their supercell (64 atoms): 40 s on 4 vCPUs (AMD EPYC).", "icet and the learned potential PET-MAD, search for a special quasirandom structure, and its relaxation to start DFT from (64 atoms): 42 s on 4 vCPUs (AMD EPYC).", "Together these used 3.3 vCPU-hours.", "Of these, the runs added for a random alloy's supercell (methods run: r²SCAN, a learned potential) used 3.2 vCPU-hours.", "A calculation may also rest on runs that weren't added for it.", "Its runs, timed or not, include those on its pure end members."]}}